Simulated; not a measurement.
{"material": "amorphous SiO₂/largely crystalline HfO₂ with an oxide layer of 50% Ge and 50% Y", "family": "dipole layers between amorphous silica and largely crystalline hafnia", "design": {"dopant": "Y", "codopant": "Ge", "share": 50}, "added_cations_1e14_per_cm2": {"Ge": 3.63, "Y": 3.63}, "method": "Learned potentials made this structure. NEP89 quenched the two films, and PET-MAD relaxed them, and then, with every mass set to 25 u, melted the middle of the stack at 5000 K, held it at 3200 K for 4.5 ps, cooled it to 1400 K in 9 ps and then to 100 K, and relaxed it. r²SCAN at 500 eV (PAW, Γ point, dipole correction) then relaxed it for up to 12 steps, towards 0.12 eV/Å. Atoms tagged 0 stayed where the potentials put them, and those tagged 2 moved as one body. The undoped stacks' and crystalline oxides' values were calculated beforehand in the DFT code, with the same PAW files. A threshold shift is the vacuum step of a blank, which is the same stack with a layer of HfO₂, less this stack's.", "check_against_measurements": "This method missed its check: for six elements, differences between mean shifts were 0.32 V off, where 0.25 was allowed and predicting no change gives 0.44. That supports a large change's direction, and not its size. The other quantities are unchecked. No measured shift was compared for Ge. Measured with Y alone, in other stacks: −0.14 V for 0.1 nm of its oxide, and −0.22 V for 0.7 nm (Zheng et al., IEEE Transactions on Electron Devices, 2022).", "limits": "There is no silicon channel, gate metal or fixed charge, and the layer was put at the interface by hand. The potentials have no explicit long-range electrostatics. PET-MAD's energies favour large dipoles more than r²SCAN's do, so it probably exaggerates differences between layers. The slab's free faces can set its gap. The melt's height is fixed by an assumed volume for each oxide, which the added thickness mostly repeats.", "note": "This is one small glass. Its step scatters from glass to glass by 0.6 to 1.2 V, depending on the layer, so only the mean of many is a prediction. A state's shares are as the DFT code divides it among the atoms, and another division would give other shares.", "zero_of_the_shifts": "The blank only adds HfO₂ to HfO₂, which should shift nothing, yet its vacuum step lies 0.26 ± 0.05 V from that of the stack with no layer, for an unknown cause. So the zero of these shifts is unsure by about that much, and those from the blank were mostly more negative than the measured ones. This layer's mean shift is negative from the blank and positive from the stack with no layer, so the calculation doesn't show which way it moves a threshold.", "threshold_shift_of_all_cells_V": {"mean": -0.162, "standard_error": 0.073, "cells": 127, "mean_from_the_stack_with_no_layer": 0.098}, "r2SCAN": {"vacuum_step_hafnia_less_silica_eV": -2.26, "slab_gap_eV": 3.828, "highest_filled_state_shares": {"Si": 0.02, "O": 0.96, "Hf": 0.0, "Ge": 0.01, "Y": 0.01}, "lowest_empty_state_shares": {"Si": 0.0, "O": 0.4, "Hf": 0.6, "Ge": 0.0, "Y": 0.0}, "threshold_shift_V": 0.328, "largest_force_left_eV_per_angstrom": 0.114, "dopants": {"Ge": {"effective_coordination_number": 3.89, "oxygen_bond_angstrom": 1.768, "share_of_its_oxygens_on_Si": 0.0, "share_of_its_oxygens_on_Hf": 0.88}, "Y": {"effective_coordination_number": 5.57, "oxygen_bond_angstrom": 2.284, "share_of_its_oxygens_on_Si": 0.26, "share_of_its_oxygens_on_Hf": 0.74}}, "Si_O_Si_bridges": 45, "oxygens_on_one_Si": 6, "O_O_bonds": 0}, "structure_from_the_learned_potentials": {"cell_angstrom": [10.5, 10.5, 29.0], "elements": "Si O O O O Si Si O O O Si O Si O O Si Si O Si Si O O O O O O O Si O O Si O O O O O O O Si O Si Si O O Si O Si O O O O Si O O O O Si O O O Si O O Si O O Si O O Si Si Si O Hf Hf O O O O O O O O Hf O Hf O O O O O Hf O Hf O Hf O O O O O Hf Hf O O Hf Hf O O O O O Hf Hf O O O O Hf Hf O O O O Hf Hf O O O O Hf Hf O O Hf Hf O Hf Hf O O O Hf O O O O O Ge Y Y O Y O O O O O Y Ge Ge Ge O O O O", "tags": "0000010110110111001010101011001011000011011001010110110111100001101001002212221211111122212121211221211122121112221111221221121112222221122122111111111111111111111111", "positions_angstrom": [[2.89, 8.423, 5.682], [7.888, 6.806, 6.031], [8.286, 2.009, 7.009], [9.665, 8.575, 5.534], [4.387, 8.602, 5.107], [8.973, 2.806, 11.51], [6.776, 9.222, 8.564], [4.161, 3.5, 9.56], [0.824, 4.895, 12.951], [8.072, 8.752, 7.7], [0.086, 9.401, 12.106], [0.122, 5.536, 10.386], [1.938, 3.24, 6.749], [7.292, 0.068, 9.328], [8.782, 0.303, 19.727], [9.087, 5.386, 9.849], [1.843, 8.073, 8.223], [3.144, 2.26, 6.27], [8.226, 7.195, 12.044], [1.388, 6.0, 6.224], [5.972, 2.05, 10.435], [4.971, 0.527, 5.517], [1.56, 8.715, 12.239], [1.742, 9.541, 5.325], [8.519, 3.952, 10.442], [8.966, 5.626, 8.219], [8.206, 6.528, 10.556], [8.72, 3.329, 14.655], [0.643, 9.047, 7.682], [0.4, 2.81, 6.445], [0.5, 1.206, 10.011], [2.182, 4.626, 5.986], [3.838, 10.224, 17.244], [8.936, 3.311, 13.056], [7.006, 9.18, 5.272], [5.868, 2.868, 5.961], [1.496, 6.551, 7.756], [10.315, 5.756, 5.927], [2.603, 7.95, 11.274], [6.103, 8.313, 9.727], [8.16, 8.385, 6.106], [6.881, 0.77, 10.732], [8.13, 1.411, 11.516], [10.125, 0.452, 6.055], [8.85, 5.644, 6.595], [2.112, 1.52, 9.919], [0.329, 9.528, 6.144], [2.186, 8.304, 9.748], [4.987, 1.571, 8.021], [10.434, 2.37, 10.996], [2.416, 6.379, 11.48], [9.874, 1.693, 7.026], [0.164, 10.314, 10.751], [4.143, 8.362, 11.56], [2.157, 7.042, 5.247], [7.323, 3.84, 15.273], [5.708, 8.638, 11.284], [2.123, 3.908, 10.978], [6.694, 7.803, 12.26], [5.635, 9.435, 7.437], [4.702, 1.822, 6.428], [6.578, 3.609, 8.323], [3.113, 8.473, 7.299], [1.312, 5.201, 11.456], [10.355, 10.168, 13.508], [1.97, 3.516, 8.334], [2.617, 3.076, 9.73], [10.328, 1.296, 8.511], [8.047, 4.34, 6.131], [5.458, 2.711, 9.084], [7.188, 3.207, 6.853], [5.518, 9.542, 5.824], [3.533, 2.122, 22.065], [0.032, 0.652, 23.458], [10.395, 0.525, 15.24], [7.028, 2.122, 22.07], [5.278, 4.609, 23.835], [5.284, 7.05, 23.886], [0.144, 5.156, 18.716], [5.284, 9.859, 23.831], [2.67, 5.656, 15.176], [5.248, 8.113, 20.28], [3.124, 5.303, 18.417], [3.6, 1.332, 19.971], [5.319, 0.233, 19.515], [1.704, 3.758, 18.54], [0.03, 4.65, 21.878], [0.027, 7.373, 22.073], [0.038, 9.901, 21.874], [7.138, 2.312, 18.097], [1.785, 9.856, 23.829], [5.279, 9.052, 18.311], [3.53, 4.65, 21.88], [3.732, 6.638, 19.948], [0.03, 2.124, 22.072], [6.932, 6.626, 19.657], [1.055, 2.062, 14.662], [3.531, 7.371, 22.076], [8.778, 4.609, 23.834], [5.301, 5.437, 20.112], [7.035, 7.369, 22.067], [3.586, 6.696, 16.773], [1.64, 9.354, 17.926], [5.234, 6.946, 18.098], [1.785, 1.798, 23.882], [3.533, 0.652, 23.457], [3.0, 1.812, 16.039], [8.777, 7.054, 23.893], [8.74, 1.754, 15.202], [1.894, 3.52, 16.617], [8.746, 2.818, 20.246], [3.537, 9.896, 21.875], [7.031, 5.903, 23.462], [8.779, 3.239, 22.36], [5.256, 2.657, 20.24], [7.947, 7.397, 16.116], [1.427, 0.393, 16.597], [4.962, 5.192, 16.224], [7.03, 0.654, 23.461], [8.78, 8.489, 22.358], [4.868, 2.484, 16.365], [1.778, 4.606, 23.834], [8.785, 9.862, 23.826], [0.084, 2.396, 18.344], [1.255, 4.07, 14.678], [1.78, 8.487, 22.358], [5.213, 5.352, 13.53], [1.804, 2.735, 20.331], [7.328, 8.441, 18.649], [5.278, 1.802, 23.888], [5.28, 3.242, 22.36], [5.284, 8.487, 22.359], [1.774, 7.048, 23.888], [7.031, 9.899, 21.877], [0.026, 5.902, 23.464], [7.134, 1.412, 19.93], [3.194, 8.121, 18.523], [1.782, 3.24, 22.358], [3.528, 5.901, 23.465], [7.313, 5.125, 18.422], [8.779, 1.802, 23.887], [7.032, 4.647, 21.879], [10.436, 1.328, 20.0], [6.563, 9.926, 16.815], [3.253, 3.222, 14.385], [4.754, 8.031, 15.673], [8.934, 6.842, 20.22], [9.352, 8.373, 11.934], [4.162, 4.693, 14.668], [8.926, 3.838, 17.95], [6.658, 1.504, 16.119], [3.314, 2.342, 18.323], [6.881, 6.107, 14.759], [6.036, 10.204, 11.594], [1.689, 6.842, 20.403], [9.37, 9.884, 16.64], [9.86, 4.131, 15.516], [3.628, 0.298, 14.671], [5.3, 4.025, 18.241], [3.627, 9.379, 15.619], [0.09, 6.723, 19.612], [8.024, 8.836, 17.011], [2.242, 8.335, 16.116], [8.403, 6.217, 13.277], [1.736, 0.187, 19.524], [0.245, 8.075, 18.477]]}, "structure_after_r2SCAN": {"cell_angstrom": [10.5, 10.5, 29.0], "elements": "Si O O O O Si Si O O O Si O Si O O Si Si O Si Si O O O O O O O Si O O Si O O O O O O O Si O Si Si O O Si O Si O O O O Si O O O O Si O O O Si O O Si O O Si O O Si Si Si O Hf Hf O O O O O O O O Hf O Hf O O O O O Hf O Hf O Hf O O O O O Hf Hf O O Hf Hf O O O O O Hf Hf O O O O Hf Hf O O O O Hf Hf O O O O Hf Hf O O Hf Hf O Hf Hf O O O Hf O O O O O Ge Y Y O Y O O O O O Y Ge Ge Ge O O O O", "tags": "0000010110110111001010101011001011000011011001010110110111100001101001002212221211111122212121211221211122121112221111221221121112222221122122111111111111111111111111", "positions_angstrom": [[2.89, 8.423, 5.682], [7.888, 6.806, 6.031], [8.286, 2.009, 7.009], [9.665, 8.575, 5.534], [4.387, 8.602, 5.107], [9.014, 2.798, 11.418], [6.776, 9.222, 8.564], [4.164, 3.514, 9.56], [0.718, 5.145, 12.754], [8.072, 8.752, 7.7], [0.167, 9.388, 12.048], [0.2, 5.575, 10.202], [1.938, 3.24, 6.749], [7.278, 0.078, 9.319], [8.66, 0.544, 19.377], [9.138, 5.377, 9.803], [1.843, 8.073, 8.223], [3.144, 2.26, 6.27], [8.321, 7.171, 12.036], [1.388, 6.0, 6.224], [5.95, 2.046, 10.44], [4.971, 0.527, 5.517], [1.633, 8.689, 12.234], [1.742, 9.541, 5.325], [8.618, 3.907, 10.304], [8.966, 5.626, 8.219], [8.263, 6.481, 10.575], [8.626, 3.591, 14.464], [0.643, 9.047, 7.682], [0.4, 2.81, 6.445], [0.544, 1.166, 9.977], [2.182, 4.626, 5.986], [3.751, 10.518, 16.927], [8.944, 3.447, 12.897], [7.006, 9.18, 5.272], [5.868, 2.868, 5.961], [1.496, 6.551, 7.756], [10.315, 5.756, 5.927], [2.676, 7.959, 11.232], [6.154, 8.301, 9.748], [8.16, 8.385, 6.106], [6.882, 0.78, 10.72], [8.131, 1.431, 11.496], [10.125, 0.452, 6.055], [8.85, 5.644, 6.595], [2.151, 1.501, 9.889], [0.329, 9.528, 6.144], [2.234, 8.361, 9.731], [4.987, 1.571, 8.021], [10.476, 2.287, 11.007], [2.522, 6.373, 11.323], [9.874, 1.693, 7.026], [0.233, 10.241, 10.661], [4.207, 8.364, 11.579], [2.157, 7.042, 5.247], [7.19, 4.07, 15.011], [5.773, 8.63, 11.3], [2.102, 3.889, 10.971], [6.791, 7.819, 12.282], [5.635, 9.435, 7.437], [4.702, 1.822, 6.428], [6.578, 3.609, 8.323], [3.113, 8.473, 7.299], [1.354, 5.263, 11.299], [10.393, 10.268, 13.368], [1.97, 3.516, 8.334], [2.626, 3.065, 9.72], [10.328, 1.296, 8.511], [8.047, 4.34, 6.131], [5.454, 2.715, 9.079], [7.188, 3.207, 6.853], [5.518, 9.542, 5.824], [3.422, 2.317, 21.74], [-0.079, 0.847, 23.133], [10.316, 0.79, 15.002], [6.917, 2.317, 21.744], [5.166, 4.804, 23.509], [5.172, 7.245, 23.56], [0.031, 5.404, 18.435], [5.173, 10.054, 23.506], [2.544, 5.933, 14.899], [5.145, 8.368, 19.956], [2.992, 5.571, 18.116], [3.488, 1.553, 19.643], [5.212, 0.471, 19.188], [1.59, 4.01, 18.26], [-0.082, 4.845, 21.552], [-0.084, 7.568, 21.747], [-0.074, 10.096, 21.548], [7.004, 2.573, 17.791], [1.674, 10.051, 23.503], [5.189, 9.302, 17.964], [3.419, 4.845, 21.554], [3.628, 6.909, 19.617], [-0.081, 2.319, 21.746], [6.812, 6.875, 19.348], [0.934, 2.336, 14.4], [3.42, 7.566, 21.75], [8.667, 4.804, 23.508], [5.182, 5.692, 19.818], [6.924, 7.564, 21.741], [3.463, 6.957, 16.473], [1.515, 9.596, 17.596], [5.111, 7.174, 17.814], [1.674, 1.993, 23.556], [3.422, 0.847, 23.131], [2.913, 2.08, 15.756], [8.665, 7.249, 23.567], [8.654, 2.019, 15.042], [1.814, 3.785, 16.356], [8.635, 3.036, 19.933], [3.426, 10.091, 21.549], [6.92, 6.098, 23.136], [8.668, 3.434, 22.035], [5.145, 2.892, 19.926], [7.839, 7.733, 15.769], [1.348, 0.683, 16.323], [4.839, 5.474, 15.917], [6.918, 0.849, 23.135], [8.669, 8.684, 22.032], [4.761, 2.788, 16.084], [1.667, 4.801, 23.508], [8.673, 10.057, 23.5], [-0.018, 2.65, 18.04], [1.112, 4.329, 14.473], [1.669, 8.682, 22.032], [5.086, 5.639, 13.233], [1.697, 2.953, 20.021], [7.215, 8.668, 18.318], [5.167, 1.997, 23.562], [5.168, 3.436, 22.034], [5.172, 8.682, 22.033], [1.663, 7.243, 23.562], [6.92, 10.094, 21.551], [-0.085, 6.097, 23.138], [7.012, 1.649, 19.593], [3.095, 8.399, 18.185], [1.67, 3.435, 22.032], [3.416, 6.096, 23.139], [7.201, 5.385, 18.113], [8.667, 1.997, 23.562], [6.921, 4.842, 21.553], [10.316, 1.553, 19.671], [6.514, 10.235, 16.54], [3.122, 3.498, 14.114], [4.684, 8.334, 15.46], [8.824, 7.139, 19.903], [9.455, 8.327, 11.923], [4.028, 4.969, 14.356], [8.8, 4.063, 17.656], [6.52, 1.777, 15.772], [3.204, 2.591, 18.025], [6.728, 6.383, 14.529], [6.089, 10.2, 11.617], [1.576, 7.172, 20.07], [9.349, 10.128, 16.416], [9.735, 4.39, 15.366], [3.551, 0.584, 14.368], [5.199, 4.266, 17.932], [3.532, 9.662, 15.314], [-0.025, 6.992, 19.276], [7.956, 9.125, 16.722], [2.145, 8.618, 15.793], [8.436, 6.187, 13.269], [1.624, 0.409, 19.209], [0.122, 8.301, 18.103]]}, "run_times": ["melt and quench of 2 cells with the learned potential PET-MAD, 64 runs (166 atoms): 2,985 to 5,822 s each on 4 vCPUs (AMD EPYC, Intel Xeon).", "r²SCAN relaxation, 128 runs (166 atoms): 103 to 894 s each on 16 vCPUs (AMD EPYC, Intel Xeon).", "HSE06 single point, 4 runs (166 atoms): 470 to 863 s each on 16 vCPUs (AMD EPYC, Intel Xeon)."]}